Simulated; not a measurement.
{"formula": "CuHg2AlTe4", "space_group": "Pmn2_1", "property": "Seebeck coefficient against doping and temperature", "of": {"carriers": "holes"}, "method": {"name": "Boltzmann equation at a constant relaxation time, on HSE06's bands with spin–orbit coupling, as our own script fitted them to its levels and r²SCAN's", "program": "The DFT code and BoltzTraP2 26.3.1", "known_error": "In our tests on 16 doped crystals with gaps under 1 eV in r²SCAN, it missed 66 measured coefficients by 20 μV/K in the median, and nine in ten by under 70. Our checks add no k-points between the lines that a note describes, so a value can occasionally be off by several times what they show, above all where many bands cross near an edge, as in a supercell."}, "notes": ["Each mass is that of one parabolic band with as many holes and the same conductivity or Seebeck coefficient.", "The values without an axis are for grains of all orientations side by side.", "While one sign of carrier conducts, the coefficient depends on how the relaxation time changes with energy, and not on its length. The second set of values has scattering in proportion to the density of states, which in doped crystals missed measurements by more, nearly always falling short, and sometimes had the wrong sign.", "The highest power factor is sought among the dopings of 10¹⁷ to 10²¹ per cm³ that give the coefficient the carriers' own sign, and leave the Fermi level within 0.5 eV of the gap.", "Doping only moves the Fermi level in the static crystal's bands, which is crude at 10²¹ per cm³. Phonon drag and polarons are left out, and whether the crystal can be so doped or so heated isn't calculated.", "The remaining notes are on the crystal's structure and ground state.", "The ground state's two gaps alone don't show whether spin–orbit coupling has inverted the bands.", "r²SCAN+rVV10 puts Cu's and Ag's filled d levels too high, so such a compound's gap is typically 0.6 to 1.1 eV too narrow, and can close.", "With spin–orbit coupling a gap in r²SCAN+rVV10 is usually too narrow, unless the bands are inverted, so it needn't be nearer the real one than the gap without."], "caution": "Some of these results are doubtful; see the notes after them.", "values": {"net_doping_per_cm3": [1e+18, 1e+19, 1e+20, 1e+21], "seebeck_coefficient_microvolt_per_K": {"300 K": [371, null, 99, 25], "600 K": [519, 328, 169, 49], "900 K": [538, 399, 218, 74]}, "seebeck_coefficient_with_scattering_by_density_of_states_microvolt_per_K": {"300 K": [null, null, 45, 5], "600 K": [407, null, null, 13], "900 K": [null, 288, 137, 24]}, "seebeck_coefficient_by_axis_microvolt_per_K": {"a": {"300 K": [null, null, 81, 26], "600 K": [null, 299, 152, 49], "900 K": [530, 378, 205, 74]}, "b": {"300 K": [376, 205, 102, 24], "600 K": [527, 336, 172, 47], "900 K": [543, 403, 220, 70]}, "c": {"300 K": [435, 255, 118, 25], "600 K": [564, 369, 187, 51], "900 K": [543, 423, 232, 77]}}, "conductivity_over_relaxation_time_1e18_per_ohm_m_s": {"300 K": [null, null, 4.2, 36], "600 K": [0.048, 0.47, 4.1, 34], "900 K": [0.045, 0.42, 4.0, 33]}, "conductivity_over_relaxation_time_by_axis_1e18_per_ohm_m_s": {"a": {"300 K": [null, null, 4.8, 37], "600 K": [null, 0.61, 4.6, 35], "900 K": [0.052, 0.49, 4.4, 34]}, "b": {"300 K": [0.059, 0.51, 4.0, 34], "600 K": [0.044, 0.43, 4.0, 33], "900 K": [0.042, 0.4, 3.8, 32]}, "c": {"300 K": [0.031, 0.32, 3.7, 36], "600 K": [0.035, 0.36, 3.8, 35], "900 K": [0.039, 0.37, 3.8, 34]}}, "undoped_seebeck_coefficient_microvolt_per_K": {"600 K": -507, "900 K": -346}, "undoped_seebeck_coefficient_with_scattering_by_density_of_states_microvolt_per_K": {"600 K": -683, "900 K": -457}, "undoped_seebeck_coefficient_by_axis_microvolt_per_K": {"a": {"600 K": null, "900 K": -297}, "b": {"600 K": -505, "900 K": -343}, "c": {"600 K": -594, "900 K": -388}}, "undoped_conductivity_over_relaxation_time_1e18_per_ohm_m_s": {"600 K": 0.00099, "900 K": 0.025}, "undoped_conductivity_over_relaxation_time_by_axis_1e18_per_ohm_m_s": {"a": {"600 K": null, "900 K": 0.024}, "b": {"600 K": 0.00091, "900 K": 0.023}, "c": {"600 K": 0.0011, "900 K": 0.029}}, "undoped_carriers_of_each_sign_per_cm3": {"600 K": 3000000000000000.0, "900 K": 8.9e+16}, "fermi_level_below_the_valence_band_top_eV": {"300 K": [-0.05, 0.02, 0.13, 0.44], "600 K": [-0.17, -0.05, 0.11, 0.43], "900 K": [-0.32, -0.14, 0.06, 0.41]}, "conductivity_mass_in_electron_masses": {"300 K": [null, null, 0.68, 0.79], "600 K": [0.59, 0.6, 0.68, 0.82], "900 K": [0.66, 0.67, 0.71, 0.86]}, "seebeck_mass_in_electron_masses": {"300 K": [null, null, 0.76, 0.83], "600 K": [0.61, 0.64, 0.78, 0.83], "900 K": [0.74, 0.75, 0.81, 0.85]}, "highest_power_factor_over_relaxation_time_1e10_W_per_m_K2_s": {"300 K": null, "600 K": 13, "900 K": 23}, "doping_at_that_power_factor_per_cm3": {"300 K": null, "600 K": 2e+20, "900 K": 3e+20}, "seebeck_coefficient_at_that_power_factor_microvolt_per_K": {"300 K": null, "600 K": 118, "900 K": 137}, "with_a_coefficient_of_at_least_100_microvolt_per_K": {"highest_power_factor_over_relaxation_time_1e10_W_per_m_K2_s": {"300 K": null}, "doping_at_that_power_factor_per_cm3": {"300 K": null}, "seebeck_coefficient_at_that_power_factor_microvolt_per_K": {"300 K": null}}, "gap_of_these_bands_eV": 0.8}, "structure": {"cell": {"a": 8.758, "b": 7.67, "c": 7.291}, "sites": [["Cu", "2a", 0, 0.1577, 0], ["Hg", "4b", 0.2475, 0.3282, 0.4918], ["Al", "2a", 0, 0.8324, 0.4999], ["Te", "2a", 0, 0.1446, 0.6475], ["Te", "2a", 0, 0.8524, 0.1398], ["Te", "4b", 0.244, 0.3191, 0.1053]], "relaxed_in": "r²SCAN+rVV10", "starting_structure": "a calculated one from the Alexandria database"}, "ground_state": {"method": "r²SCAN+rVV10", "program": "dft", "energy_above_hull_meV_per_atom": 7, "magnetic_order": "none"}, "notes_on_the_results": {"notes": ["The bands are r²SCAN's, corrected by a fit to HSE06's own levels at 35 k-points. Near the edges the fit misses a point that is left out of it by about 4 meV, on average.", "The bands have a gap of 0.80 eV, against a gap of 0.36 eV in r²SCAN with spin–orbit coupling. HSE06 was made self-consistent on a thin k-mesh, which can widen a narrow gap by about 0.05 eV.", "Within 0.3 eV of their top, the valence bands have maxima at Γ (one valley) and at Γ (one valley, 0.11 eV lower).", "The sums count the calculated bands' states within 1.2 eV of the band edges, with BoltzTraP2's limit on the Fermi function's argument (fd._FD_XMAX) set to 60. For the second set, our script finds the mean squared velocity at each energy in bins of 0.005 meV, on up to eight randomly shifted k-meshes.", "BoltzTraP2 interpolated the bands from 414 k-points that symmetry leaves distinct, and misses further points near the edges by about 1 meV. The crystal's lattice planes lie up to 8.8 Å apart, so each k-point near a band edge was put on a line of 12 across the zone, at right angles to those planes. As a check, the sums were repeated with lines of half as many, and with a Fourier series that is smoother from one line to the next, each time with other random shifts. That changes the given tables of Seebeck coefficients and conductivities by 5% or less, with a coefficient's size taken as at least 86 μV/K and at most 500. Any that it changes by over 5%, or doesn't give, is null, as is an axis's coefficient wherever its conductivity is. So is any mass or power factor that rests on one, or itself changes by over 10%, or whose best doping isn't settled.", "The undoped crystal's own electrons and holes change the coefficient by 10 μV/K or more up to 10¹⁸ per cm³ at 900 K, and the second set's often at heavier doping and lower temperature too. Those values hang on the gap, and on giving electrons and holes the same relaxation time.", "The undoped values hang on the gap, and the coefficient above all on the assumption that electrons and holes have the same relaxation time. At 600 and 900 K they hold only for a perfect crystal, since a real one's defects can outnumber so few carriers. At 300 K so few carriers cross the gap that they aren't given."]}, "run_times": {"this_property": ["r²SCAN single point, 2 runs (16 atoms): 10 s (24 k-points) and 51 s (96 k-points) on 4 vCPUs.", "r²SCAN single point with band energies (16 atoms, 48 k-points, bands at 74 k-points): 19 s on 16 vCPUs (Intel Xeon 6975P-C).", "r²SCAN single point with band energies (16 atoms, 48 k-points, bands at 4 k-points): 52 s on 4 vCPUs (Intel Xeon Platinum 8488C).", "r²SCAN+SOC single point with band energies, 9 runs (16 atoms, 36 k-points): from 22 s (bands at 6 k-points) to 1.9 min (bands at 20 k-points) on 16 vCPUs, summing to 8.6 min.", "Gaussian-process model of a hybrid's correction to the bands, 3 runs: 1 to 2 s each on 4 vCPUs (AMD EPYC), summing to 4 s.", "HSE06+SOC single point with band energies, 5 runs (16 atoms, 8 k-points, bands at 6 k-points, light settings): 2.5 to 3.8 min each on 32 vCPUs, summing to 15 min.", "r²SCAN+SOC single point with band energies, 5 runs (16 atoms, 36 k-points): from 3.1 min (bands at 59 k-points) to 4.8 min (bands at 60 k-points) on 16 vCPUs (Intel Xeon), summing to 19 min.", "BoltzTraP2, band interpolation and Boltzmann transport, 3 runs (16 atoms, 16 bands): from 16 s (414 irreducible k-points) to 18 s (314 irreducible k-points) on 4 vCPUs, summing to 51 s.", "BoltzTraP2, band interpolation and search for valleys (16 atoms, 16 bands, 122 irreducible k-points): 5 s on 4 vCPUs (Intel Xeon).", "Together these used 16 vCPU-hours."]}}